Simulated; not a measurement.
{"formula": "Y3IrAgAuIn3", "space_group": "P-6", "property": "Bader charges", "method": {"name": "r²SCAN, with Bader's analysis of the density", "program": "our DFT code", "known_error": "In our tests on over 100 crystals, our DFT code's and VASP's mean charges of an element differed by 0.01 e in the median, and by about 0.3 e at most, in perchlorates, where our DFT code's match a calculation with all the electrons."}, "notes": ["A Bader charge is not an oxidation state: in a salt it's usually smaller, and in an alloy it also counts how the atoms share the space.", "Our own script averages the atoms' charges, and gives any maximum of the density on a bond between two like atoms of a non-metal or metalloid to those atoms.", "Electrons between the atoms, as in an electride, count as an atom's unless the density has a maximum there.", "The values leave out spin–orbit coupling."], "values": {"mean_charges_e": {"Y": 1.69, "Ir": -2.1, "Ag": -0.89, "Au": -1.54, "In": -0.18}, "mean_basin_volumes_Å3": {"Y": 15.8, "Ir": 28.9, "Ag": 22.9, "Au": 29.9, "In": 24.0}}, "structure": {"cell": {"a": 7.832, "c": 3.781}, "sites": [["Y", "3j", 0.3121, 0.0647, 0], ["Ir", "1b", 0, 0, 0.5], ["Ag", "1c", "1/3", "2/3", 0], ["Au", "1f", "2/3", "1/3", 0.5], ["In", "3k", 0.0654, 0.6663, 0.5]], "relaxed_in": "r²SCAN", "starting_structure": "a calculated one from the Open Quantum Materials Database"}, "ground_state": {"method": "r²SCAN", "program": "our DFT code", "energy_above_hull_meV_per_atom": 0, "magnetic_order": "none"}, "run_times": {"this_property": ["Our DFT code, r²SCAN single point with Bader charges (9 atoms, 637 k-points): 42 s on 4 vCPUs (AMD EPYC)."]}}